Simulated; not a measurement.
{"formula": "VRuIr", "space_group": "Cmcm", "property": "electric field gradients and quadrupole couplings", "method": {"name": "r²SCAN", "program": "dft", "known_error": "These runs use's own PAW data, which differ from the ground state's."}, "notes": ["The gradients are for atoms at rest. Vzz is the tensor's principal value of largest size. A coupling is the size of eQVzz/h, for the isotope's tabulated quadrupole moment Q (Stone, IAEA, INDC(NDS)-0833, 2021).", "Spin–orbit coupling is left out, which can move the gradients at and beside Ir. In our tests it moved some heavy elements' by next to nothing, and Bi's in Bi₂Se₃ by over half."], "caution": "Some of these results are doubtful; see the notes after them.", "values": {"sites": {"V": {"Vzz_1e21_V_per_m2": 1.35, "asymmetry": 0.81, "isotope": "51V", "quadrupole_coupling_size_MHz": 1.7, "highest_NQR_line_MHz": 0.34}, "Ru": {"Vzz_1e21_V_per_m2": 2.09, "asymmetry": 0.26, "isotope": "101Ru", "quadrupole_coupling_size_MHz": 23.3, "highest_NQR_line_MHz": 6.89}, "Ir": {"Vzz_1e21_V_per_m2": 7.32, "asymmetry": 0.42, "Vzz_axis": "along b", "isotope": "191Ir", "quadrupole_coupling_size_MHz": 144, "highest_NQR_line_MHz": 74.3}}}, "structure": {"cell": {"a": 2.718, "b": 13.996, "c": 4.292}, "sites": [["V", "4c", 0, 0.1076, 0.25], ["Ru", "4c", 0, 0.7749, 0.25], ["Ir", "4c", 0, 0.4394, 0.25]], "relaxed_in": "r²SCAN", "starting_structure": "a calculated one from the Alexandria database"}, "ground_state": {"method": "r²SCAN", "program": "dft", "energy_above_hull_meV_per_atom": 96, "magnetic_order": "none"}, "notes_on_the_results": {"notes": ["By Löwdin's projections in the DFT code, Ir's d orbitals hold 7.91 electrons, and dxy + dx²−y² − (dxz + dyz)/2 − dz² is +0.02, with z along the axis of Vzz. These counts move charge from anions to cations, so they compare only between sites with like neighbours, and to about 0.03 electron. A positive imbalance makes Vzz more positive, but uneven p orbitals, which aren't counted, often outweigh it.", "The gradient at Ir is less sure than the known error says.", "At V and Ru, a coarser mesh of k-points may change the gradient by up to a quarter, or by 0.04 × 10²¹ V/m² where it is small.", "Where the asymmetry is near 1, Vzz's sign and axis say little."]}, "run_times": {"this_property": ["r²SCAN single point with electric field gradients (6 atoms, 4,680 k-points): 40 s on 4 vCPUs (Intel Xeon).", "r²SCAN single point with electric field gradients on a coarser k-mesh as a check (6 atoms, 2,250 k-points): 30 s on 4 vCPUs (Intel Xeon).", "r²SCAN single point (6 atoms, 1,080 k-points): 17 s on 4 vCPUs (AMD EPYC).", "Together these used 5.8 vCPU-minutes."]}}